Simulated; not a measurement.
{"formula": "Pb5HfTi4O15", "space_group": "Cm", "property": "electric field gradients and quadrupole couplings", "method": {"name": "r²SCAN", "program": "dft", "known_error": "In our tests on 74 crystals, 83 quadrupole couplings of various elements lay typically 10% from the measured ones, and within 25% four times in five, though small ones can be far off."}, "notes": ["The gradients are for atoms at rest. Vzz is the tensor's principal value of largest size. A coupling is the size of eQVzz/h, for the isotope's tabulated quadrupole moment Q (Stone, IAEA, INDC(NDS)-0833, 2021). A site's number counts its element's sites in the structure's order.", "Spin–orbit coupling is left out, which can move the gradients at and beside Pb and Hf. In our tests it moved some heavy elements' by next to nothing, and Bi's in Bi₂Se₃ by over half.", "The remaining notes are on the crystal's structure and ground state.", "The gap in r²SCAN is typically 20 to 30% too narrow, by our tests."], "caution": "Some of these results are doubtful; see the notes after them.", "structure": {"cell": {"a": 10.265, "b": 5.536, "c": 11.877, "beta": 101.39}, "sites": [["Pb", "2a", 0, 0, 0], ["Pb", "2a", 0.1935, 0, 0.6105], ["Pb", "2a", 0.3945, 0, 0.2098], ["Pb", "2a", 0.5965, 0, 0.8079], ["Pb", "2a", 0.7906, 0, 0.4145], ["Hf", "2a", 0.716, 0, 0.1187], ["Ti", "2a", 0.1071, 0, 0.3193], ["Ti", "2a", 0.3225, 0, 0.9179], ["Ti", "2a", 0.5117, 0, 0.5184], ["Ti", "2a", 0.9141, 0, 0.7152], ["O", "2a", 0.1581, 0, 0.8366], ["O", "2a", 0.3499, 0, 0.4393], ["O", "2a", 0.5401, 0, 0.0243], ["O", "2a", 0.7523, 0, 0.633], ["O", "2a", 0.9435, 0, 0.2368], ["O", "4b", 0.0017, 0.2492, 0.6352], ["O", "4b", 0.0975, 0.2504, 0.4361], ["O", "4b", 0.1968, 0.2409, 0.2404], ["O", "4b", 0.3052, 0.2437, 0.0333], ["O", "4b", 0.4032, 0.2531, 0.8321]], "relaxed_in": "r²SCAN", "starting_structure": "a calculated one from the Materials Project"}, "values": {"sites": {"Pb1": {"Vzz_1e21_V_per_m2": -9.18, "asymmetry": 0.89}, "Pb2": {"Vzz_1e21_V_per_m2": -8.48, "asymmetry": 0.05}, "Pb3": {"Vzz_1e21_V_per_m2": -6.59, "asymmetry": 0.02}, "Pb4": {"Vzz_1e21_V_per_m2": -6.08, "asymmetry": 0.43}, "Pb5": {"Vzz_1e21_V_per_m2": -8.92, "asymmetry": 0.06}, "Hf": {"Vzz_1e21_V_per_m2": 15.4, "asymmetry": 0.24, "isotope": "177Hf", "quadrupole_coupling_size_MHz": 1253, "highest_NQR_line_MHz": 267}, "Ti1": {"Vzz_1e21_V_per_m2": 2.99, "asymmetry": 0.05, "Vzz_axis": "towards a neighbouring O", "isotope": "49Ti", "quadrupole_coupling_size_MHz": 17.9, "highest_NQR_line_MHz": 3.83}, "Ti2": {"Vzz_1e21_V_per_m2": -0.45, "asymmetry": 0.71, "Vzz_axis": "at 55° to its shortest bond (to O)", "isotope": "49Ti", "quadrupole_coupling_size_MHz": 2.69, "highest_NQR_line_MHz": 0.545}, "Ti3": {"Vzz_1e21_V_per_m2": 1.68, "asymmetry": 0.3, "Vzz_axis": "towards a neighbouring O", "isotope": "49Ti", "quadrupole_coupling_size_MHz": 10.0, "highest_NQR_line_MHz": 2.13}, "Ti4": {"Vzz_1e21_V_per_m2": 2.46, "asymmetry": 0.15, "Vzz_axis": "towards a neighbouring O", "isotope": "49Ti", "quadrupole_coupling_size_MHz": 14.7, "highest_NQR_line_MHz": 3.15}, "O1": {"Vzz_1e21_V_per_m2": -1.15, "asymmetry": 0.46, "isotope": "17O", "quadrupole_coupling_size_MHz": 0.712, "highest_NQR_line_MHz": 0.206}, "O2": {"Vzz_1e21_V_per_m2": -0.88, "asymmetry": 0.03, "isotope": "17O", "quadrupole_coupling_size_MHz": 0.546, "highest_NQR_line_MHz": 0.164}, "O3": {"Vzz_1e21_V_per_m2": -1.34, "asymmetry": 0.1, "isotope": "17O", "quadrupole_coupling_size_MHz": 0.831, "highest_NQR_line_MHz": 0.249}, "O4": {"Vzz_1e21_V_per_m2": -0.58, "asymmetry": 0.65, "isotope": "17O", "quadrupole_coupling_size_MHz": 0.359, "highest_NQR_line_MHz": 0.101}, "O5": {"Vzz_1e21_V_per_m2": -0.56, "asymmetry": 0.14, "isotope": "17O", "quadrupole_coupling_size_MHz": 0.349, "highest_NQR_line_MHz": 0.104}, "O6": {"Vzz_1e21_V_per_m2": 1.61, "asymmetry": 0.35, "isotope": "17O", "quadrupole_coupling_size_MHz": 0.999, "highest_NQR_line_MHz": 0.293}, "O7": {"Vzz_1e21_V_per_m2": 1.64, "asymmetry": 0.26, "isotope": "17O", "quadrupole_coupling_size_MHz": 1.01, "highest_NQR_line_MHz": 0.3}, "O8": {"Vzz_1e21_V_per_m2": 0.98, "asymmetry": 0.48, "isotope": "17O", "quadrupole_coupling_size_MHz": 0.608, "highest_NQR_line_MHz": 0.175}, "O9": {"Vzz_1e21_V_per_m2": -1.29, "asymmetry": 0.69, "isotope": "17O", "quadrupole_coupling_size_MHz": 0.799, "highest_NQR_line_MHz": 0.222}, "O10": {"Vzz_1e21_V_per_m2": 1.41, "asymmetry": 0.88, "isotope": "17O", "quadrupole_coupling_size_MHz": 0.87, "highest_NQR_line_MHz": 0.235}}}, "ground_state": {"method": "r²SCAN", "program": "dft", "energy_above_hull_meV_per_atom": 12, "magnetic_order": "none"}, "notes_on_the_results": {"notes": ["We haven't compared a gradient at Pb1, Pb2, Pb3, Pb4 and Pb5 with measurement, so the known error doesn't cover it.", "Where the asymmetry is near 1, Vzz's sign and axis say little."]}, "run_times": {"this_property": ["r²SCAN single point with electric field gradients (25 atoms, 144 k-points): 37 s on 16 vCPUs (Intel Xeon)."]}}